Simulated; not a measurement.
{"formula": "Tb3Cu4Si4", "space_group": "Immm", "property": "electric field gradients and quadrupole couplings", "method": {"name": "r²SCAN", "program": "our DFT code", "known_error": "In our tests on 74 crystals, 83 quadrupole couplings of various elements lay typically 10% from the measured ones, and within 25% four times in five, though small ones can be far off."}, "notes": ["The gradients are for atoms at rest. Vzz is the tensor's principal value of largest size. A coupling is the size of eQVzz/h, for the isotope's tabulated quadrupole moment Q (Stone, IAEA, INDC(NDS)-0833, 2021). A site's number counts its element's sites in the structure's order.", "In our tests on five metals of lanthanides with 4f in the core, each relaxed in both codes, our DFT code's and VASP's gradients at atoms other than the lanthanide and Pt differed by up to a quarter, and small ones and their asymmetries by more.", "Any hyperfine field from the 4f moments of Tb is left out.", "The remaining notes are on the crystal's structure and ground state.", "A real form can lie above another if it is made at high pressure or temperature. DFT can also misrank two forms, as r²SCAN puts rutile above anatase, and hcp Co above bcc.", "Tb is calculated as trivalent, with its 4f electrons held in the core, so their moment and levels are left out. Its PAW file is pslibrary's, regenerated with an added f projector that was set by agreement with VASP."], "caution": "Some of these results are doubtful; see the notes after them.", "values": {"sites": {"Tb1": {"Vzz_1e21_V_per_m2": null}, "Tb2": {"Vzz_1e21_V_per_m2": null}, "Cu": {"Vzz_1e21_V_per_m2": -2.04, "asymmetry": 0.64, "Vzz_axis": "at 46° to its shortest bond (to Si)", "isotope": "63Cu", "quadrupole_coupling_size_MHz": 10.8, "highest_NQR_line_MHz": 5.78}, "Si1": {"Vzz_1e21_V_per_m2": 1.89, "asymmetry": 0.9}, "Si2": {"Vzz_1e21_V_per_m2": 2.89, "asymmetry": 0.74}}}, "structure": {"cell": {"a": 4.137, "b": 6.521, "c": 13.692}, "sites": [["Tb", "2a", 0, 0, 0], ["Tb", "4j", 0.5, 0, 0.3692], ["Cu", "8l", 0, 0.3105, 0.3317], ["Si", "4h", 0, 0.1841, 0.5], ["Si", "4i", 0, 0, 0.2158]], "relaxed_in": "r²SCAN", "starting_structure": "a measured one from the Crystallography Open Database"}, "ground_state": {"method": "r²SCAN", "program": "our DFT code", "energy_above_hull_meV_per_atom": 13, "magnetic_order_without_4f_moments": "none"}, "notes_on_the_results": {"notes": ["In 10²¹ V/m², Vzz comes out as +7.66 (asymmetry 0.62) at Tb1 and +6.98 (asymmetry 0.12) at Tb2. That isn't given as a value, since the 4f electrons are frozen as a round shell, which leaves out their own gradient.", "By Löwdin's projections, Cu's d orbitals hold 9.69 electrons, and dxy + dx²−y² − (dxz + dyz)/2 − dz² is +0.01, with z along the axis of Vzz. These counts move charge from anions to cations, so they compare only between sites with like neighbours, and to about 0.03 electron. A positive imbalance makes Vzz more positive, but uneven p orbitals, which aren't counted, often outweigh it.", "At Si1 and Si2, a coarser mesh of k-points may change the gradient by up to a quarter, or by 0.04 × 10²¹ V/m² where it is small.", "Where the asymmetry is near 1, Vzz's sign and axis say little.", "The remaining notes are on the crystal's structure and ground state.", "Another structure of this formula, one from Alexandria in space group Immm too but with its atoms arranged differently, lies 13 meV per atom below the crystal."]}, "run_times": {"this_property": ["Our DFT code, r²SCAN single point with electric field gradients (11 atoms, 1,080 k-points): 16 s on 16 vCPUs (AMD EPYC).", "Our DFT code, r²SCAN single point with electric field gradients (11 atoms, 480 k-points): 30 s on 4 vCPUs (AMD EPYC).", "Our DFT code, r²SCAN single point (11 atoms, 480 k-points): 34 s on 4 vCPUs (AMD EPYC).", "Together these used 8.5 vCPU-minutes."]}}